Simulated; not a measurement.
{"formula": "Mg5InBi4", "space_group": "C2/m", "property": "electric field gradients and quadrupole couplings", "method": {"name": "r²SCAN+rVV10", "program": "dft", "known_error": "In our tests on 74 crystals, 83 quadrupole couplings of various elements lay typically 10% from the measured ones, and within 25% four times in five, though small ones can be far off."}, "notes": ["The gradients are for atoms at rest. Vzz is the tensor's principal value of largest size. A coupling is the size of eQVzz/h, for the isotope's tabulated quadrupole moment Q (Stone, IAEA, INDC(NDS)-0833, 2021, and for Bi arXiv:2503.19488). A site's number counts its element's sites in the structure's order. The gradients are calculated with harder PAW data than usual, which can change the gradients at elements other than Bi by about a tenth.", "Spin–orbit coupling is left out, which can move the gradients at and beside In and Bi. In our tests it moved some heavy elements' by next to nothing, and Bi's in Bi₂Se₃ by over half."], "caution": "Some of these results are doubtful; see the notes after them.", "structure": {"cell": {"a": 17.769, "b": 4.577, "c": 7.218, "beta": 91.3}, "sites": [["Mg", "2a", 0, 0, 0], ["Mg", "4i", 0.3187, 0, 0.9939], ["Mg", "4i", 0.319, 0, 0.5143], ["In", "2c", 0, 0, 0.5], ["Bi", "4i", 0.1774, 0, 0.747], ["Bi", "4i", 0.4476, 0, 0.7622]], "relaxed_in": "r²SCAN+rVV10", "starting_structure": "a calculated one from the Alexandria database"}, "values": {"sites": {"Mg1": {"Vzz_1e21_V_per_m2": 2.45, "asymmetry": 0.15, "isotope": "25Mg", "quadrupole_coupling_size_MHz": 11.8, "highest_NQR_line_MHz": 3.52}, "Mg2": {"Vzz_1e21_V_per_m2": -0.69, "asymmetry": 0.48, "isotope": "25Mg", "quadrupole_coupling_size_MHz": 3.33, "highest_NQR_line_MHz": 0.96}, "Mg3": {"Vzz_1e21_V_per_m2": -0.93, "asymmetry": 0.43, "isotope": "25Mg", "quadrupole_coupling_size_MHz": 4.46, "highest_NQR_line_MHz": 1.29}, "In": {"Vzz_1e21_V_per_m2": 15.0, "asymmetry": 0.08, "isotope": "115In", "quadrupole_coupling_size_MHz": 281, "highest_NQR_line_MHz": 46.7}, "Bi1": {"Vzz_1e21_V_per_m2": -14.9, "asymmetry": 0.16, "Vzz_axis": "along b", "isotope": "209Bi", "quadrupole_coupling_size_MHz": 152, "highest_NQR_line_MHz": 25.3}, "Bi2": {"Vzz_1e21_V_per_m2": -23.4, "asymmetry": 0.43, "Vzz_axis": "towards a neighbouring Mg", "isotope": "209Bi", "quadrupole_coupling_size_MHz": 239, "highest_NQR_line_MHz": 39.2}}}, "ground_state": {"method": "r²SCAN+rVV10", "program": "dft", "energy_above_hull_meV_per_atom": 69, "magnetic_order": "none"}, "notes_on_the_results": {"notes": ["By Löwdin's projections, Bi1's p orbital along the axis of Vzz holds 1.64 electrons, and the two across it 1.56 each on average; Bi2's p orbital along the axis of Vzz holds 1.55 electrons, and the two across it 1.37 each on average. These counts move charge from anions to cations, so they compare only between sites with like neighbours, and to about 0.03 electron. In our tests an imbalance of under 0.2 electron followed the gradient poorly.", "At Mg1, Mg2, Mg3 and In, a coarser mesh of k-points may change the gradient by up to a quarter, or by 0.04 × 10²¹ V/m² where it is small."]}, "run_times": {"this_property": ["r²SCAN+rVV10 single point with electric field gradients, 2 runs (10 atoms, 800 eV cutoff): 68 s (756 k-points) and 3.8 min (1,500 k-points) on 16 vCPUs (AMD EPYC).", "r²SCAN+rVV10 single point (10 atoms, 360 k-points): 21 s on 16 vCPUs (AMD EPYC).", "Together these used 84 vCPU-minutes."]}}